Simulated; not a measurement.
{"formula": "RbHgCrF6", "space_group": "P312", "property": "band gap", "method": {"name": "HSE06, without phonons or spin–orbit coupling, but for the values that name the coupling", "program": "dft", "known_error": "In our tests on 44 magnetic insulators of 3d metals, HSE06 missed the measured gap, mostly an edge of absorption, by 0.7 eV on average, and was usually too wide."}, "notes": ["Whether the gap is direct is judged in the zone of the magnetic cell, which is twice as large as the crystal's primitive cell and folds its bands.", "Excitations within a partly filled d shell can absorb light far below this gap.", "That is with the moments along c, and is only an estimate, since a magnet's band edges may be other states in the two methods.", "The remaining notes are on the crystal's structure and ground state.", "r²SCAN+U can choose the wrong magnetic order, or give one to a crystal that really has none."], "structure": {"cell": {"a": 5.743, "c": 5.788}, "sites": [["Rb", "1a", 0, 0, 0], ["Hg", "1d", "1/3", "2/3", 0.5], ["Cr", "1f", "2/3", "1/3", 0.5], ["F", "6l", 0.3984, 0.0508, 0.313]], "relaxed_in": "r²SCAN+U (U = 1 eV on Cr)", "starting_structure": "a calculated one from the Alexandria database"}, "values": {"band_gap_eV": 4.11, "gap_type": "indirect", "least_direct_gap_eV": 4.15, "band_gap_with_spin_orbit_eV": 4.11, "sizes_of_the_largest_moments_within_atomic_spheres_μB": {"Cr": 2.44}}, "ground_state": {"method": "r²SCAN+U", "program": "dft", "energy_above_hull_meV_per_atom": 23, "band_gap_eV": 2.59, "band_gap_with_spin_orbit_eV": 2.6, "magnetic_order": "antiferromagnetic"}, "notes_on_the_results": {"notes": ["Spin–orbit coupling doesn't change the gap in r²SCAN+U on this structure, and so is taken not to change HSE06's."]}, "run_times": {"this_property": ["HSE06 single point with band energies (18 atoms, 24 k-points, bands at 4 k-points, spin-polarised): 1.8 min on 16 vCPUs (Intel Xeon)."]}}